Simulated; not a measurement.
{"reaction": "GeCpCl3 → GeCpCl2 + Cl", "what": "Loss of Cl from trichloro(cyclopentadienyl)germane as a radical, in the gas", "ligands": {"Cp": "cyclopentadienyl"}, "about": "Each species is calculated as one uncharged molecule in vacuum, in its lowest form found, whatever its form in a real solid, liquid or vapour. Molecules are chosen to fill series, and some have never been made.", "series": ["Loss of Cl from MCpCl3 as a radical, in the gas", "Loss of Cl from GeCl3Z as a radical, in the gas"], "method": {"program": "The DFT code, in Gaussian basis sets, with all electrons and scalar relativity (X2C).", "structures": "Shapes, conformers and spins were searched with the learned potential OrbMol-v2. The lowest few of each spin were then relaxed in PBE0-D3(BJ), which also gave the harmonic vibrations. That used x2c-TZVPPall on C and H, and the energies' basis on other atoms.", "energies": "Single points on those structures, each with a search for lower electronic states, in x2c-TZVPPall (quadruple zeta from K on) with added diffuse functions, and with no counterpoise correction. Open shells are unrestricted, and so is a singlet where that lowers it. Each species has the spin that is lowest in ωB97M-V, which is the main method. ωB97M(2) is a double hybrid.", "CCSD(T)": "On restricted Hartree–Fock orbitals, in x2c-TZVPPall, plus MP2's change on going to x2c-QZVPPall with added diffuse functions. Hf to Hg instead have cc-pwCVTZ-PP and cc-pwCVQZ-PP, with core potentials. The valence is correlated, with any shells just under it, and the rest is frozen. It isn't extrapolated to a complete basis.", "thermal_terms": "An ideal gas at 1 bar, of rigid rotors with PBE0-D3(BJ)'s unscaled harmonic vibrations. The entropy of modes under about 100 cm⁻¹ is damped by Grimme's formula. Only one conformer counts, so entropies and free energies of floppy molecules are rough. All the methods share these terms, and the spin–orbit shift.", "charges_and_bond_orders": "Intrinsic charges and spin populations come from the DFT code's own form of intrinsic atomic orbitals, and bond orders are Wiberg–Mayer indices in similar orbitals.", "spin_orbit_coupling": "Only degenerate radicals' first-order lowering is counted, from their PBE0 orbitals, or for a free atom from the DFT code's built-in PBE atom."}, "check_against_measurements": "On 36 measured main-group bond enthalpies (nearly all to H, halogens or alkyls, and none of them to Ga or In), ωB97M-V is off by a mean of 10 kJ/mol (3.1%), and passes the marks that were set beforehand. Its changes between like molecules are 18% off, and 40 of the 40 clear ones have the right sign. The other methods' mean errors are PBE0-D3(BJ) 4.7% on 39, r²SCAN-D4 5.4% on 39, ωB97M(2) 3.3%, CCSD(T) 3.3% on 38. Cases that the two ωB97M functionals were probably fitted to don't count for those.", "check_of_the_search": "Of 139 random reactions that were searched again, with 2.5 times the effort and other random starts, 0 of 263 species and 2 of 32 saddles came out over 4 kJ/mol lower. The largest fall in a barrier was 41 kJ/mol (13%). The reaction enthalpies moved by a mean of 0.1 kJ/mol (0.04%). That leaves out 1 whose repeat hadn't ended.", "products_less_reactants": {"enthalpy_at_298_K_kJ_per_mol": {"ωB97M-V": 384.0, "PBE0-D3(BJ)": 375.4, "r²SCAN-D4": 370.3, "ωB97M(2)": 389.7, "CCSD(T)": 385.6}, "agreement": "The 5 values agree on its sign. They span 19 kJ/mol, or 5% of ωB97M-V's.", "its_parts_kJ_per_mol": {"ωB97M-V electronic energy": 391.5, "spin–orbit shift": -3.7, "PBE0-D3(BJ) zero-point energy": -6.5, "heating to 298 K": 2.7}, "PBE0-D3(BJ)_entropy_at_298_K_J_per_mol_K": 149, "ωB97M-V_Gibbs_energy_at_1_bar_kJ_per_mol": {"298 K": 340, "500 K": 309, "700 K": 278}, "D3(BJ)_dispersion's_part_of_PBE0's_value_kJ_per_mol": 7.8}, "the_broken_bond_in_PBE0-D3(BJ)": {"ligand": "Cl", "distances_Å": {"Ge–Cl": 2.138}, "bond_order": 0.87, "relaxed_force_constant_N_per_m": 248, "ligand's_intrinsic_charge_e": -0.3, "ligand's_Bader_charge_e": -0.54, "electronic_energy_to_part_the_unrelaxed_fragments_kJ_per_mol": 389, "their_relaxation_afterwards_kJ_per_mol": {"the rest": -8, "the ligand": 0}}, "ceilings_on_the_rate": {"method": "A rough ceiling, as no path was searched: the equilibrium constant, times the rate at which the two products would rejoin if every collision of hard spheres 5 Å across did so, and at most kT/h. A barrier to rejoining, a change of spin or the need to line up makes the real rate lower, perhaps by powers of ten. It's the forward rate alone, in the high-pressure limit, so a small molecule at a reactor's pressure can be far slower, and a surface far faster. The rates aren't checked against measurements, and an error of 10 kJ/mol changes one 8-fold at 300 °C. The methods share their entropies, whose error can be tenfold too, and isn't in the spread.", "200 °C": {"log10_of_the_rate_per_s": {"ωB97M-V": -24.7, "PBE0-D3(BJ)": -23.8, "r²SCAN-D4": -23.2, "ωB97M(2)": -25.3, "CCSD(T)": -24.9}, "spread_across_methods_in_powers_of_ten": 2.1, "in_ωB97M-V": {"set_by": "the products' parting", "ΔH_kJ_per_mol": 384, "log10_of_the_prefactor_of_exp(−ΔH/RT)_per_s": 17.7}}, "300 °C": {"log10_of_the_rate_per_s": {"ωB97M-V": -17.3, "PBE0-D3(BJ)": -16.6, "r²SCAN-D4": -16.1, "ωB97M(2)": -17.9, "CCSD(T)": -17.5}, "spread_across_methods_in_powers_of_ten": 1.8, "in_ωB97M-V": {"set_by": "the products' parting", "ΔH_kJ_per_mol": 384, "log10_of_the_prefactor_of_exp(−ΔH/RT)_per_s": 17.7}}, "400 °C": {"log10_of_the_rate_per_s": {"ωB97M-V": -12.1, "PBE0-D3(BJ)": -11.5, "r²SCAN-D4": -11.1, "ωB97M(2)": -12.6, "CCSD(T)": -12.3}, "spread_across_methods_in_powers_of_ten": 1.5, "in_ωB97M-V": {"set_by": "the products' parting", "ΔH_kJ_per_mol": 384, "log10_of_the_prefactor_of_exp(−ΔH/RT)_per_s": 17.7}}}, "species": [{"species": "GeCpCl3", "name": "trichloro(cyclopentadienyl)germane", "formula": "C5H5Cl3Ge", "spin": "singlet", "starts_relaxed": {"by the learned potential": 24, "by DFT, until clearly higher": 1}, "in_PBE0-D3(BJ)": {"bonds_to_the_centre": [{"ligand": "Cp", "count": 1, "binds": "by 1 of its 5 possible donor atoms", "distances_Å": {"Ge–C": [1.958, 2.772, 2.772, 3.583, 3.584]}, "sum_of_those_bonds'_orders": 0.91, "relaxed_force_constant_N_per_m": 224, "ligand's_intrinsic_charge_e": -0.17}, {"ligand": "Cl", "count": 2, "distances_Å": {"Ge–Cl": 2.138}, "bond_order": 0.87, "relaxed_force_constant_N_per_m": 248, "ligand's_intrinsic_charge_e": -0.3}, {"ligand": "Cl", "count": 1, "distances_Å": {"Ge–Cl": 2.123}, "bond_order": 0.9, "relaxed_force_constant_N_per_m": 262, "ligand's_intrinsic_charge_e": -0.28}], "angles_degrees": {"Cl–Ge–Cl": [107, 108], "Cl–Ge–Cp": [110, 113]}, "centre's_charge_e": {"intrinsic": 1.04, "Bader": 1.85}, "dipole_moment_D": 2.6, "highest_filled_level_eV": -7.07, "orbital_gap_eV": 5.08, "zero_point_energy_kJ_per_mol": 231.2, "entropy_at_298_K_J_per_mol_K": 428, "strongest_harmonic_infrared_bands_[cm⁻¹,km/mol]": [[421, 68], [429, 80], [439, 71], [693, 49], [790, 82]], "atoms_Å": "Ge 0.000 0.000 0.000; C 1.392 -1.291 -2.021; C 1.701 -0.380 -0.892; C 2.495 -1.206 0.050; C 2.569 -2.457 -0.447; C 1.888 -2.509 -1.727; H 0.832 -1.001 -2.897; H 2.094 0.608 -1.142; H 2.900 -0.842 0.982; H 3.053 -3.298 0.029; H 1.794 -3.395 -2.339; Cl -1.290 1.096 -1.306; Cl -1.027 -1.752 0.619; Cl 0.323 1.221 1.725"}}, {"species": "GeCpCl2", "name": "dichloro(cyclopentadienyl)germanium", "formula": "C5H5Cl2Ge", "spin": "doublet", "⟨S²⟩_in_ωB97M-V": 0.76, "starts_relaxed": {"by the learned potential": 32, "by DFT, until clearly higher": 2}, "in_PBE0-D3(BJ)": {"bonds_to_the_centre": [{"ligand": "Cp", "count": 1, "binds": "by 1 of its 5 possible donor atoms", "distances_Å": {"Ge–C": [2.052, 2.742, 2.801, 3.5, 3.527]}, "sum_of_those_bonds'_orders": 0.97, "relaxed_force_constant_N_per_m": 116, "ligand's_intrinsic_charge_e": -0.13}, {"ligand": "Cl", "count": 1, "distances_Å": {"Ge–Cl": 2.179}, "bond_order": 0.91, "relaxed_force_constant_N_per_m": 203, "ligand's_intrinsic_charge_e": -0.31}, {"ligand": "Cl", "count": 1, "distances_Å": {"Ge–Cl": 2.161}, "bond_order": 0.94, "relaxed_force_constant_N_per_m": 215, "ligand's_intrinsic_charge_e": -0.29}], "angles_degrees": {"Cl–Ge–Cl": [107], "Cl–Ge–Cp": [106, 112]}, "centre's_charge_e": {"intrinsic": 0.73, "Bader": 1.3}, "centre's_intrinsic_spin_population": 0.56, "dipole_moment_D": 2.61, "highest_filled_level_eV": -6.57, "orbital_gap_eV": 2.63, "zero_point_energy_kJ_per_mol": 224.7, "entropy_at_298_K_J_per_mol_K": 411, "strongest_harmonic_infrared_bands_[cm⁻¹,km/mol]": [[386, 86], [400, 72], [767, 133], [930, 24], [1599, 15]], "atoms_Å": "Ge 0.000 0.000 0.000; C 3.378 -0.936 -0.395; C 2.601 -0.032 -1.037; C 1.901 0.771 -0.015; C 2.411 0.300 1.271; C 3.264 -0.732 1.030; H 3.980 -1.701 -0.863; H 2.470 0.082 -2.102; H 1.715 1.831 -0.176; H 2.114 0.699 2.229; H 3.775 -1.316 1.781; Cl -1.070 1.048 1.583; Cl -0.008 -2.095 0.528"}}, {"species": "Cl", "name": "chlorine atom", "formula": "Cl", "smiles": "[Cl]", "spin": "doublet", "⟨S²⟩_in_ωB97M-V": 0.752}], "run_times": ["search over shapes, conformers and spins, with the learned potential OrbMol-v2, 2 runs (13 to 14 atoms): 66 to 99 s each on 4 vCPUs (AMD EPYC).", "PBE0-D3(BJ) relaxations and vibrations, in the DFT code, 2 runs (13 to 14 atoms): 229 to 313 s each on 8 vCPUs (AMD EPYC).", "single points in four functionals, with PBE0's charges and bond orders, in the DFT code, 2 runs (13 to 14 atoms): 80 to 156 s each on 8 vCPUs (AMD EPYC).", "PBE0-D3(BJ) relaxations and vibrations, in the DFT code (1 atoms): 5 s on 4 vCPUs (Intel Xeon).", "single points in four functionals, with PBE0's charges and bond orders, in the DFT code (1 atoms): 7 s on 4 vCPUs (Intel Xeon).", "CCSD(T) in a triple-zeta basis, and MP2 in a quadruple-zeta one, in the DFT code (14 atoms): 461 s on 16 vCPUs (AMD EPYC).", "CCSD(T) in a triple-zeta basis, and MP2 in a quadruple-zeta one, in the DFT code, in which at least one calculation stopped for want of memory (13 atoms): 138 s on 16 vCPUs (AMD EPYC).", "CCSD(T) in a triple-zeta basis, and MP2 in a quadruple-zeta one, in the DFT code (13 atoms): 773 s on 32 vCPUs (AMD EPYC).", "CCSD(T) in a triple-zeta basis, and MP2 in a quadruple-zeta one, in the DFT code (1 atoms): 4 s on 4 vCPUs (AMD EPYC).", "PBE0-D3(BJ) single points of the two unrelaxed fragments, in the DFT code (13 atoms): 11 s on 4 vCPUs (AMD EPYC)."]}